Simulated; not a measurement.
{"formula": "BaSrPbCl6", "space_group": "P-31c", "property": "orbital make-up of the electronic states", "method": {"name": "r²SCAN+rVV10, with Löwdin's projections of the states", "program": "our DFT code", "known_error": "In our tests on 61 crystals, our DFT code and VASP agreed within 0.05 eV on a centre and 1 point on a share nine times in ten, but another choice of orbitals often changes a share by 10 to 60% of itself, and typically moves a centre by 0.1 eV, or by 0.3 for an early metal's d and 0.7 for a metal's p."}, "notes": ["Our DFT code projects the states on free atoms' orbitals, made orthogonal by Löwdin's method, and our own script averages over energy, so counts and shares are approximate.", "A shell's centre is the mean energy of the middle 80% of its filled states, over all its element's atoms, and its marks are the means around their 10% and 90% points. Its count includes its share of the bonds, so a formally empty shell has one too.", "Energies are from the valence-band top, and states are counted down to −17 eV. A shell may have gaps between its marks, so its centre is a mean and needn't be a level. Weight in a distant band can pull a mark far out, and the centre too.", "The shares of the highest filled and the lowest empty state are means over any states that are degenerate with them. Those within 0.3 eV can differ, since a flatter band nearby can outweigh that state.", "The rest of the states lies in shells that aren't named, such as most elements' outer s, or in no orbital, as between the atoms. Most metals' empty p shells aren't projected on, so their neighbours' counts and shares take in part of that weight.", "The empty d shells of Ba and Sr are projected on for the shares, and not for the counts.", "The d shells of Ba and Sr are wide enough to take in part of the neighbours' states, so their weight in the filled states can be too high.", "These states are calculated without spin–orbit coupling, which would split Ba 5p and Pb 6p.", "The remaining notes are on the crystal's structure and ground state.", "Without spin–orbit coupling, the gap in r²SCAN+rVV10 of a halide of Tl or Pb is typically about 10% too narrow.", "With spin–orbit coupling a gap in r²SCAN+rVV10 is usually too narrow, so it needn't be nearer the real one than the gap without."], "structure": {"cell": {"a": 7.448, "c": 12.733}, "sites": [["Ba", "2b", 0, 0, 0], ["Sr", "2c", "1/3", "2/3", 0.25], ["Pb", "2d", "2/3", "1/3", 0.25], ["Cl", "12i", 0.0006, 0.3496, 0.1277]], "relaxed_in": "r²SCAN+rVV10", "starting_structure": "a calculated one from the Alexandria database"}, "values": {"filled_shells": {"Ba 5p": {"electrons_per_atom": 6.0, "centre_eV": -10.93, "lower_mark_eV": -11.4, "upper_mark_eV": -10.9}, "Pb 6s": {"electrons_per_atom": 2.0, "centre_eV": -5.5, "lower_mark_eV": -7.2, "upper_mark_eV": -0.1}, "Pb 6p": {"electrons_per_atom": 1.2, "centre_eV": null, "lower_mark_eV": null, "upper_mark_eV": -2.0}, "Cl 3p": {"electrons_per_atom": 5.7, "centre_eV": -1.48, "lower_mark_eV": -2.4, "upper_mark_eV": -0.7}}, "shares_within_0.3_eV_of_the_valence_band_top_percent": {"Cl 3p": 74, "Pb 6s": 21, "Sr 4d": 2, "Ba 5d": 2, "the rest": 2}, "shares_within_0.3_eV_of_the_conduction_band_bottom_percent": {"Pb 6p": 64, "Ba 5d": 10, "Cl 3p": 10, "Sr 4d": 2, "the rest": 14}, "shares_of_the_highest_filled_state_percent": {"Cl 3p": 75, "Pb 6s": 21, "Sr 4d": 2, "the rest": 2}, "shares_of_the_lowest_empty_state_percent": {"Pb 6p": 67, "Cl 3p": 11, "the rest": 22}}, "ground_state": {"method": "r²SCAN+rVV10", "program": "our DFT code", "energy_above_hull_meV_per_atom": 104, "magnetic_order": "none"}, "notes_on_the_results": {"notes": ["Part of Pb 6p lies far down, among the s bands, which pull its lower mark down to −13.7 eV, and can pull its centre too, which comes out at −4.11 eV, so neither is given as a value.", "The highest energy at which Ba 5p holds most of the states is −10.89 eV, and the next band begins 4.40 eV above that."]}, "run_times": {"this_property": ["Our DFT code, r²SCAN+rVV10 single point with density of states, 2 runs (18 atoms, 48 k-points, 405-point k-mesh for the density of states): 27 to 29 s each on 16 vCPUs.", "Of these, the runs added for the analysis of the shells (methods run: r²SCAN+rVV10) used 7.2 vCPU-minutes.", "Of these, the runs added for the analysis of the band edges (methods run: r²SCAN+rVV10) used 7.7 vCPU-minutes.", "A calculation may also rest on runs that weren't added for it."]}}